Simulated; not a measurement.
{"material": "Pnma PtSi(101) on P6₃/mmc Hf(0001)", "family": "joints between two conductors", "design": {"substrate": "Hf", "film": "PtSi", "fit": 1}, "method": "One abrupt interface between two stoichiometric slabs in vacuum, at 0 K, with the film strained to the substrate. Indices are on the axes of each space group's standard setting. Each crystal was relaxed beforehand in r²SCAN+rVV10 in VASP. The learned potential PET-MAD ranked its faces and endings, and with D3 chose the arrangement, and but for magnetic metals and some other magnets set the film's thinning and inner displacements and each slab's far face, which DFT holds as they are. r²SCAN+rVV10 in our DFT code (PAW, 480 eV, dipole correction) relaxed up to 6 Å on each side of the interface, and the same atoms of each slab alone, for up to three pairs of endings. The values are those of the pair with the highest work of separation less the cost of its two cuts, which is the potential's less what the bare slabs gain in DFT.", "check_against_measurements": {"summary": "The works were compared with published values for 30 pairs. The 6 pairs of solid elements, whose values rest on estimated surface energies, were 0.27 J/m² off (root mean square), but the 24 of a metal on a carbide, nitride or boride, mostly measured as liquid drops and then raised by 28% (the median by which the solid metals' calculated surface energies exceed their liquids' measured surface tensions), were 1.3 J/m² too high on average, and their differences hardly beat predicting none (1.15 against 1.26 J/m²). The work functions of 41 faces, nearly all of elements, were 0.31 eV off, and 0.11 eV too low on average. Works between other compounds, and the distance, are unchecked. About a fifth of the library was added after this comparison: most of its magnets, ordered alloys and semimetals, every crystal of over 24 atoms, and those with Pr, Nd or a noble gas.", "properties": {"work of separation": {"bar": "missed, with an error in a change of 1.18 J/m², against a bar of 0.45 and 1.44 for predicting no change", "least_change_taken_as_resolved": "1.45 J/m²"}, "contact potential": {"bar": "missed, with an error in a change of 0.41 eV, against a bar of 0.30 and 0.82 for predicting no change", "least_change_taken_as_resolved": "0.45 eV"}}}, "warnings": ["Nothing tests how far the two crystals would react in time, or whether this interface could be grown. Other faces, endings or oxygen contents can give very different values."], "substrate": {"formula": "Hf", "space_group": "P6_3/mmc", "lattice_lengths_A": [3.183, 3.183, 5.022], "face": "(0001)", "cells_in_the_ending": 1, "outer_planes_before_relaxing": "Hf, Hf at 2.5 Å", "bare_work_function_eV": 4.62}, "film": {"formula": "PtSi", "space_group": "Pnma", "lattice_lengths_A": [5.611, 3.606, 5.932], "face": "(101)", "cells_in_the_ending": 1, "outer_planes_before_relaxing": "Pt₂Si, Si at 0.9 Å, Si at 1.7 Å, Pt₂Si at 2.5 Å", "on_the_relaxed_bare_face": "each element's outermost atom lies at a depth of 0.0 Å for Si and 0.1 Å for Pt", "note": "The lattice lengths are the unstrained crystal's, and the bare levels the strained film's.", "bare_work_function_eV": 5.06}, "fit": "4 cells of PtSi(101) on 14 of Hf(0001), with [10-1] along [5-4-10], in 122.8 Å² and 166 atoms; the film is strained by +3.1% and +1.1% in the plane and −1.5% along its normal", "values": {"work_of_separation_J_per_m2": 4.26, "shortest_distance_across_A": 2.59, "contact_potential_eV": 0.44}, "standard_errors": {}, "definitions": {"work_of_separation_J_per_m2": "The energy to part the interface into two relaxed slabs, with the film still strained.", "shortest_distance_across_A": "The shortest distance between an atom of the substrate and one of the film.", "contact_potential_eV": "The film's work function less the substrate's, on the bare faces that join."}, "search": ["the learned potential PET-MAD, with D3's dispersion, relaxed 32 placings, and has a work of separation of 4.32 J/m² for this one", "Hf ends, before relaxing and in one cell of its face, in Hf, Hf at 2.5 Å", "PtSi ends, before relaxing and in one cell of its face, in Pt₂Si, Si at 0.9 Å, Si at 1.7 Å, Pt₂Si at 2.5 Å"], "other_endings": [], "bonding": "shortest distance across 2.59 Å (Pt–Hf, the film's atom first); contacts within 1.17 times their covalent radii and 0.7 Å of both atoms' shortest: Pt–Hf 17.9 per nm² at 2.59–3.37 Å, Si–Hf 17.1 per nm² at 2.74–3.22 Å", "structure": {"cell_A": [[-1.591, 8.269, 0.0], [-14.322, -2.756, 0.0], [0.0, 0.0, 35.84]], "symbols": "Hf Hf Hf Hf Hf Hf Hf Hf Hf Hf Hf Hf Hf Hf Hf Hf Hf Hf Hf Hf Hf Hf Hf Hf Hf Hf Hf Hf Hf Hf Hf Hf Hf Hf Hf Hf Hf Hf Hf Hf Hf Hf Hf Hf Hf Hf Hf Hf Hf Hf Hf Hf Hf Hf Hf Hf Hf Hf Hf Hf Hf Hf Hf Hf Hf Hf Hf Hf Hf Hf Pt Pt Si Si Si Si Pt Pt Pt Pt Si Si Si Si Pt Pt Pt Pt Si Si Si Si Pt Pt Pt Pt Si Si Si Si Pt Pt Pt Pt Si Si Si Si Pt Pt Pt Pt Si Si Si Si Pt Pt Pt Pt Si Si Si Si Pt Pt Pt Pt Si Si Si Si Pt Pt Pt Pt Si Si Si Si Pt Pt Pt Pt Si Si Si Si Pt Pt Pt Pt Si Si Si Si Pt Pt Pt Pt Si Si Si Si Pt Pt", "substrate_atoms": 70, "positions_from_the_learned_potential_A": [[-11.14, 0.92, 6.68], [-12.73, 1.84, 9.11], [-11.14, 0.92, 11.67], [-12.63, 1.7, 14.22], [-11.06, 0.7, 16.88], [-12.73, 3.67, 6.68], [-14.32, 4.59, 9.11], [-12.73, 3.68, 11.67], [-14.34, 4.56, 14.07], [-12.88, 3.54, 16.5], [-7.96, 0.92, 6.68], [-9.55, 1.84, 9.11], [-7.96, 0.92, 11.67], [-9.52, 1.74, 14.29], [-7.83, 0.93, 16.93], [-9.55, 3.67, 6.68], [-11.14, 4.59, 9.11], [-9.55, 3.68, 11.67], [-11.15, 4.53, 14.14], [-9.71, 3.5, 16.66], [-9.55, -1.84, 6.68], [-11.14, -0.92, 9.11], [-9.55, -1.84, 11.67], [-11.12, -0.93, 14.14], [-11.19, 6.23, 16.53], [-4.78, 0.92, 6.68], [-6.37, 1.84, 9.11], [-4.77, 0.92, 11.67], [-6.38, 1.86, 14.3], [-4.62, 1.19, 16.84], [-6.37, 3.67, 6.68], [-7.96, 4.59, 9.11], [-6.37, 3.68, 11.67], [-8.0, 4.6, 14.25], [-6.33, 3.78, 16.7], [-7.96, 6.43, 6.68], [-7.96, -0.92, 9.11], [-7.96, 6.43, 11.67], [-7.93, -0.89, 14.25], [-8.14, 6.27, 16.84], [-1.59, 0.92, 6.68], [-3.18, 1.84, 9.11], [-1.59, 0.92, 11.67], [-3.25, 1.91, 14.19], [-1.55, 1.13, 16.57], [-3.19, 3.67, 6.68], [-4.77, 4.59, 9.11], [-3.18, 3.68, 11.67], [-4.76, 4.68, 14.23], [-2.99, 3.94, 16.62], [-4.78, 6.43, 6.68], [-6.37, 7.35, 9.11], [-4.77, 6.43, 11.67], [-4.82, -0.87, 14.32], [-4.87, 6.54, 16.88], [-12.73, -1.84, 6.68], [-14.32, -0.92, 9.11], [-12.73, -1.84, 11.67], [-14.35, -0.91, 14.12], [-12.7, -1.98, 16.46], [-14.33, 0.92, 6.68], [-1.59, 4.59, 9.11], [-14.32, 0.92, 11.67], [-1.46, 4.61, 14.19], [-14.2, 0.77, 16.77], [-1.59, 6.43, 6.68], [-3.18, 7.35, 9.11], [-1.59, 6.43, 11.67], [-3.24, 7.36, 14.2], [-1.67, 6.61, 16.65], [-3.45, 7.72, 29.08], [-0.88, 4.04, 29.04], [-1.36, 6.5, 29.16], [-0.42, 1.65, 28.55], [-2.61, 3.36, 27.66], [-3.27, 6.87, 26.94], [-2.17, 1.07, 26.75], [-1.18, 5.65, 26.7], [-2.62, 3.47, 25.24], [-1.65, 8.01, 25.18], [-0.52, 2.17, 25.08], [-1.18, 5.61, 24.36], [-3.37, 7.36, 23.62], [-2.44, 2.5, 22.88], [-2.92, 4.89, 22.82], [-0.33, 1.2, 22.74], [-3.31, 7.18, 21.28], [-0.82, 3.51, 21.16], [-1.2, 5.99, 21.08], [-0.5, 1.1, 20.31], [-2.25, 2.74, 18.97], [-3.13, 6.07, 18.98], [-2.26, 0.16, 18.89], [-15.21, 2.38, 18.84], [-7.04, 7.03, 29.08], [-4.46, 3.36, 29.04], [-4.94, 5.81, 29.16], [-4.0, 0.96, 28.55], [-6.19, 2.67, 27.66], [-6.85, 6.18, 26.94], [-5.75, 0.38, 26.75], [-4.76, 4.96, 26.7], [-6.2, 2.78, 25.24], [-5.23, 7.32, 25.18], [-4.1, 1.48, 25.08], [-4.76, 4.92, 24.36], [-6.96, 6.67, 23.62], [-6.04, 1.81, 22.95], [-6.51, 4.26, 22.84], [-3.87, 0.46, 22.82], [-6.84, 6.56, 21.25], [-4.48, 2.72, 21.34], [-4.78, 5.18, 21.07], [-4.0, 0.49, 20.42], [-6.07, 2.16, 19.28], [-6.54, 5.52, 18.98], [-5.69, -0.29, 18.88], [-4.48, 4.04, 18.91], [-10.62, 6.34, 29.08], [-8.04, 2.67, 29.04], [-8.52, 5.12, 29.16], [-7.58, 0.27, 28.55], [-9.77, 1.98, 27.66], [-10.43, 5.49, 26.94], [-9.33, -0.31, 26.75], [-8.34, 4.27, 26.7], [-9.78, 2.09, 25.24], [-8.81, 6.64, 25.18], [-7.68, 0.79, 25.08], [-8.34, 4.23, 24.36], [-10.54, 5.98, 23.62], [-9.59, 1.16, 22.94], [-10.06, 3.61, 22.81], [-7.46, -0.19, 22.79], [-10.49, 5.99, 21.22], [-7.95, 2.16, 21.29], [-8.4, 4.63, 21.08], [-7.48, -0.14, 20.41], [-9.64, 1.69, 19.25], [-10.2, 5.05, 18.91], [-9.19, -0.72, 18.86], [-8.09, 3.58, 18.9], [-14.2, 5.65, 29.08], [-11.62, 1.98, 29.04], [-12.1, 4.43, 29.16], [-11.16, -0.42, 28.55], [-13.35, 1.3, 27.66], [-14.02, 4.8, 26.94], [-12.91, -1.0, 26.75], [-11.92, 3.58, 26.7], [-13.36, 1.4, 25.24], [-12.39, 5.95, 25.18], [-11.26, 0.1, 25.08], [-11.92, 3.54, 24.36], [-14.12, 5.29, 23.62], [-13.19, 0.46, 22.89], [-13.67, 2.88, 22.79], [-11.07, -0.84, 22.75], [-14.1, 5.31, 21.18], [-11.49, 1.58, 21.28], [-12.0, 4.02, 21.03], [-11.05, -0.75, 20.35], [-13.19, 1.09, 19.51], [-13.91, 4.5, 18.82], [-12.91, -1.19, 18.94], [-11.7, 3.0, 18.84]], "relaxed_positions_A": [[-11.14, 0.92, 6.68], [-12.73, 1.84, 9.11], [-11.14, 0.92, 11.67], [-12.63, 1.7, 14.22], [-11.04, 0.7, 16.83], [-12.73, 3.67, 6.68], [-14.32, 4.59, 9.11], [-12.73, 3.68, 11.67], [-14.36, 4.58, 14.06], [-12.89, 3.57, 16.45], [-7.96, 0.92, 6.68], [-9.55, 1.84, 9.11], [-7.96, 0.92, 11.67], [-9.52, 1.73, 14.26], [-7.85, 0.93, 16.89], [-9.55, 3.67, 6.68], [-11.14, 4.59, 9.11], [-9.55, 3.68, 11.67], [-11.15, 4.55, 14.11], [-9.73, 3.51, 16.61], [-9.55, -1.84, 6.68], [-11.14, -0.92, 9.11], [-9.55, -1.84, 11.67], [-11.11, -0.93, 14.15], [-11.22, 6.21, 16.53], [-4.78, 0.92, 6.68], [-6.37, 1.84, 9.11], [-4.77, 0.92, 11.67], [-6.4, 1.84, 14.27], [-4.68, 1.13, 16.77], [-6.37, 3.67, 6.68], [-7.96, 4.59, 9.11], [-6.37, 3.68, 11.67], [-8.01, 4.62, 14.24], [-6.36, 3.75, 16.66], [-7.96, 6.43, 6.68], [-7.96, -0.92, 9.11], [-7.96, 6.43, 11.67], [-7.93, -0.89, 14.26], [-8.14, 6.26, 16.8], [-1.59, 0.92, 6.68], [-3.18, 1.84, 9.11], [-1.59, 0.92, 11.67], [-3.25, 1.91, 14.2], [-1.58, 1.1, 16.54], [-3.19, 3.67, 6.68], [-4.77, 4.59, 9.11], [-3.18, 3.68, 11.67], [-4.75, 4.68, 14.25], [-2.99, 3.91, 16.67], [-4.78, 6.43, 6.68], [-6.37, 7.35, 9.11], [-4.77, 6.43, 11.67], [-4.82, -0.89, 14.35], [-4.86, 6.49, 16.83], [-12.73, -1.84, 6.68], [-14.32, -0.92, 9.11], [-12.73, -1.84, 11.67], [-14.35, -0.91, 14.13], [-12.72, -1.93, 16.46], [-14.33, 0.92, 6.68], [-1.59, 4.59, 9.11], [-14.32, 0.92, 11.67], [-1.46, 4.6, 14.23], [-14.17, 0.8, 16.74], [-1.59, 6.43, 6.68], [-3.18, 7.35, 9.11], [-1.59, 6.43, 11.67], [-3.27, 7.36, 14.21], [-1.64, 6.58, 16.58], [-3.42, 7.72, 29.07], [-0.84, 4.04, 29.02], [-1.32, 6.5, 29.14], [-0.38, 1.65, 28.54], [-2.57, 3.36, 27.65], [-3.23, 6.87, 26.93], [-2.13, 1.07, 26.74], [-1.14, 5.65, 26.69], [-2.58, 3.47, 25.23], [-1.61, 8.01, 25.17], [-0.48, 2.17, 25.07], [-1.14, 5.61, 24.35], [-3.34, 7.36, 23.6], [-2.39, 2.49, 22.89], [-2.87, 4.9, 22.82], [-0.29, 1.2, 22.7], [-3.28, 7.19, 21.28], [-0.81, 3.55, 21.15], [-1.17, 6.02, 21.06], [-0.5, 1.14, 20.27], [-2.37, 2.75, 19.17], [-3.1, 6.06, 18.93], [-2.24, 0.13, 18.86], [-15.17, 2.39, 18.83], [-7.0, 7.03, 29.07], [-4.42, 3.36, 29.02], [-4.9, 5.81, 29.14], [-3.96, 0.96, 28.54], [-6.15, 2.67, 27.65], [-6.82, 6.18, 26.93], [-5.71, 0.38, 26.74], [-4.72, 4.96, 26.69], [-6.16, 2.78, 25.23], [-5.19, 7.32, 25.17], [-4.06, 1.48, 25.07], [-4.72, 4.92, 24.35], [-6.92, 6.67, 23.6], [-5.98, 1.82, 22.9], [-6.44, 4.24, 22.82], [-3.86, 0.45, 22.78], [-6.86, 6.54, 21.26], [-4.31, 2.77, 21.31], [-4.76, 5.21, 21.06], [-3.99, 0.49, 20.39], [-6.1, 2.15, 19.28], [-6.59, 5.53, 18.96], [-5.66, -0.3, 18.88], [-4.57, 4.07, 18.9], [-10.58, 6.34, 29.07], [-8.0, 2.67, 29.02], [-8.48, 5.12, 29.14], [-7.54, 0.27, 28.54], [-9.73, 1.98, 27.65], [-10.4, 5.49, 26.93], [-9.29, -0.31, 26.74], [-8.3, 4.27, 26.69], [-9.74, 2.09, 25.23], [-8.77, 6.64, 25.17], [-7.64, 0.79, 25.07], [-8.3, 4.23, 24.35], [-10.5, 5.98, 23.6], [-9.54, 1.15, 22.91], [-10.01, 3.58, 22.79], [-7.43, -0.2, 22.75], [-10.48, 5.95, 21.21], [-7.88, 2.19, 21.28], [-8.38, 4.62, 21.04], [-7.48, -0.11, 20.38], [-9.66, 1.69, 19.27], [-10.22, 5.02, 18.89], [-9.18, -0.72, 18.84], [-8.13, 3.58, 18.85], [-14.16, 5.65, 29.07], [-11.58, 1.98, 29.02], [-12.06, 4.43, 29.14], [-11.12, -0.42, 28.54], [-13.31, 1.3, 27.65], [-13.98, 4.8, 26.93], [-12.87, -1.0, 26.74], [-11.88, 3.58, 26.69], [-13.33, 1.4, 25.23], [-12.35, 5.95, 25.17], [-11.22, 0.1, 25.07], [-11.88, 3.54, 24.35], [-14.08, 5.29, 23.6], [-13.15, 0.45, 22.88], [-13.63, 2.86, 22.78], [-11.01, -0.85, 22.74], [-14.04, 5.3, 21.21], [-11.45, 1.58, 21.25], [-11.97, 3.99, 21.01], [-11.01, -0.75, 20.36], [-13.19, 1.03, 19.55], [-13.92, 4.5, 18.82], [-12.86, -1.26, 18.96], [-11.79, 2.95, 18.79]], "largest_force_eV_per_A": 0.051}, "run_times": ["structure search with the learned potential PET-MAD and D3 (166 atoms): 302 s on 16 vCPUs (AMD EPYC).", "r²SCAN+rVV10 relaxation of a slab in our DFT code, 3 runs (70 to 166 atoms): 168 to 702 s each on 16 vCPUs (AMD EPYC, Intel Xeon).", "r²SCAN+rVV10 single point of a slab in our DFT code, 3 runs (70 to 166 atoms): 94 to 566 s each on 16 vCPUs (AMD EPYC)."]}